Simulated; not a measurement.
{"formula": "C13H18F3NO4", "space_group": "P2_1", "property": "spin–orbit splittings at the band edges", "method": {"name": "r²SCAN with spin–orbit coupling", "program": "dft", "known_error": "In our tests on 11 semiconductors with no atom heavier than tellurium, r²SCAN's split-off energies were typically 5% under the measured ones (in Carrier and Wei, arXiv:cond-mat/0403409), while its gaps are usually too narrow, and its spin splittings have had only one test against measurement (Sakano et al., arXiv:1205.3005)."}, "notes": ["The bands, and so the gap, were made self-consistent with spin–orbit coupling, with no atom moved.", "Coordinates of k are in the reciprocal axes of the conventional cell.", "The remaining notes are on the crystal's structure and ground state.", "In a crystal of molecules, the gap in r²SCAN+rVV10 was typically 35 to 45% narrower than by G₀W₀ in our tests."], "values": {"r²SCAN_gap_without_the_coupling_eV": 4.31, "r²SCAN_gap_with_the_coupling_eV": 4.31, "valence_top_at": "near k = (0.5, 0.38, −0.04)", "conduction_bottom_at": "near k = (0, 0.46, 0.04)", "valence_spin_splitting_meV": 1, "conduction_spin_splitting_meV": 0}, "structure": {"cell": {"a": 9.437, "b": 5.409, "c": 13.263, "beta": 101.45}, "sites": [["C", "2a", 0.0093, 0, 0.1813], ["C", "2a", 0.0446, 0.2237, 0.254], ["C", "2a", 0.088, 0.7965, 0.7021], ["C", "2a", 0.122, 0.9371, 0.1143], ["C", "2a", 0.1676, 0.0079, 0.4081], ["C", "2a", 0.2447, 0.6194, 0.8463], ["C", "2a", 0.2678, 0.9912, 0.1767], ["C", "2a", 0.286, 0.3785, 0.3488], ["C", "2a", 0.2926, 0.4004, 0.7897], ["C", "2a", 0.2995, -0.0171, 0.4989], ["C", "2a", 0.3192, 0.2218, 0.1832], ["C", "2a", 0.3606, 0.7019, 0.9356], ["C", "2a", 0.4014, 0.3154, 0.2832], ["H", "2a", 0.0059, 0.3334, 0.7754], ["H", "2a", 0.0712, 0.3775, 0.2078], ["H", "2a", 0.0682, 0.9742, 0.6628], ["H", "2a", 0.1005, 0.0594, 0.047], ["H", "2a", 0.1083, 0.6586, 0.6467], ["H", "2a", 0.115, 0.662, 0.0155], ["H", "2a", 0.2105, 0.3412, 0.7245], ["H", "2a", 0.2319, 0.5512, 0.3218], ["H", "2a", 0.2684, 0.3584, 0.1273], ["H", "2a", 0.317, 0.2436, 0.8417], ["H", "2a", 0.3135, 0.855, 0.2346], ["H", "2a", 0.3246, 0.8652, 0.9718], ["H", "2a", 0.3369, 0.4058, 0.429], ["H", "2a", 0.3896, 0.4515, 0.7615], ["H", "2a", 0.3849, 0.5542, 0.9923], ["H", "2a", 0.4588, 0.7461, 0.9078], ["H", "2a", 0.4651, 0.4817, 0.2772], ["H", "2a", 0.4741, 0.1748, 0.3233], ["O", "2a", 0.0718, 0.8536, 0.4037], ["O", "2a", 0.098, 0.6862, 0.0851], ["O", "2a", 0.1218, 0.5564, 0.8902], ["O", "2a", 0.2104, 0.8293, 0.7825], ["N", "2a", 0.1698, 0.1934, 0.3408], ["F", "2a", 0.2895, 0.773, 0.5491], ["F", "2a", 0.3072, 0.1695, 0.5667], ["F", "2a", 0.4267, 0.975, 0.4666]], "relaxed_in": "r²SCAN+rVV10", "starting_structure": "a measured one from the Crystallography Open Database"}, "ground_state": {"method": "r²SCAN+rVV10", "program": "dft", "energy_above_hull_meV_per_atom": 271, "magnetic_order": "none"}, "notes_on_the_results": {"notes": ["Without the coupling, neither edge is a threefold level that lies clear of the other bands, so no split-off energy is given.", "Spins at the valence edge: the band's two branches lie within 1 meV of each other. The edge lies 0.147 Å⁻¹ from the zone-boundary point k = (0.5, 0.5, 0), where time reversal makes them meet, and 20 meV higher than the band there. That is more than the splitting, so the edge has been moved by something else, and no linear coefficient describes it.", "Spins at the conduction edge: the band's two branches lie within 1 meV of each other. The edge lies 0.052 Å⁻¹ from the zone-boundary point k = (0, 0.5, 0), where time reversal makes them meet, and 4.5 meV lower than the band there. That is more than the splitting, so the edge has been moved by something else, and no linear coefficient describes it.", "The remaining notes are on the crystal's structure and ground state.", "Its volume ends 6% smaller than in the measured structure from which it began. The calculation leaves out thermal and zero-point expansion."]}, "run_times": {"this_property": ["r²SCAN single point, 2 runs (78 atoms): 10 s (18 k-points) and 47 s (60 k-points) on 16 vCPUs.", "r²SCAN single point with band energies, 3 runs (78 atoms, 18 k-points): from 48 s (bands at 23 k-points) to 68 s (bands at 52 k-points) on 16 vCPUs (Intel Xeon), summing to 2.9 min.", "r²SCAN+SOC single point with band energies (78 atoms, 18 k-points, with a search for the band edges over many further k-points): 5.8 min on 16 vCPUs (Intel Xeon).", "Together these used 2.6 vCPU-hours."]}}